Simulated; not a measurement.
{"formula": "Bi3TiNbO9", "space_group": "I4mm", "property": "electric field gradients and quadrupole couplings", "method": {"name": "r²SCAN", "program": "dft", "known_error": "In our tests on 74 crystals, 83 quadrupole couplings of various elements lay typically 10% from the measured ones, and within 25% four times in five, though small ones can be far off."}, "notes": ["The gradients are for atoms at rest. Vzz is the tensor's principal value of largest size. A coupling is the size of eQVzz/h, for the isotope's tabulated quadrupole moment Q (Stone, IAEA, INDC(NDS)-0833, 2021, and for Bi arXiv:2503.19488). A site's number counts its element's sites in the structure's order. The gradients are calculated with harder PAW data than usual, which can change the gradients at elements other than Bi by about a tenth.", "Spin–orbit coupling is left out, which can move the gradients at and beside Bi. In our tests it moved some heavy elements' by next to nothing, and Bi's in Bi₂Se₃ by over half.", "The remaining notes are on the crystal's structure and ground state.", "With spin–orbit coupling a gap in r²SCAN is usually too narrow, so it needn't be nearer the real one than the gap without."], "caution": "Some of these results are doubtful; see the notes after them.", "structure": {"cell": {"a": 3.836, "c": 24.955}, "sites": [["Bi", "2a", 0, 0, 0], ["Bi", "2a", 0, 0, 0.1874], ["Bi", "2a", 0, 0, 0.3995], ["Ti", "2a", 0, 0, 0.6097], ["Nb", "2a", 0, 0, 0.7863], ["O", "2a", 0, 0, 0.5388], ["O", "2a", 0, 0, 0.6994], ["O", "2a", 0, 0, 0.862], ["O", "4b", 0, 0.5, 0.1251], ["O", "4b", 0, 0.5, 0.2762], ["O", "4b", 0, 0.5, 0.4501]], "relaxed_in": "r²SCAN", "starting_structure": "a calculated one from the Materials Project"}, "values": {"sites": {"Bi1": {"Vzz_1e21_V_per_m2": -25.4, "asymmetry": 0.0, "Vzz_axis": "along c", "isotope": "209Bi", "quadrupole_coupling_size_MHz": 259, "highest_NQR_line_MHz": 43.1}, "Bi2": {"Vzz_1e21_V_per_m2": 6.36, "asymmetry": 0.0, "Vzz_axis": "along c", "isotope": "209Bi", "quadrupole_coupling_size_MHz": 64.9, "highest_NQR_line_MHz": 10.8}, "Bi3": {"Vzz_1e21_V_per_m2": -24.0, "asymmetry": 0.0, "Vzz_axis": "along c", "isotope": "209Bi", "quadrupole_coupling_size_MHz": 245, "highest_NQR_line_MHz": 40.8}, "Ti": {"Vzz_1e21_V_per_m2": -2.0, "asymmetry": 0.0, "isotope": "49Ti", "quadrupole_coupling_size_MHz": 11.9, "highest_NQR_line_MHz": 2.55}, "Nb": {"Vzz_1e21_V_per_m2": 5.17, "asymmetry": 0.0, "isotope": "93Nb", "quadrupole_coupling_size_MHz": 40.0, "highest_NQR_line_MHz": 6.66}, "O1": {"Vzz_1e21_V_per_m2": -3.56, "asymmetry": 0.0, "isotope": "17O", "quadrupole_coupling_size_MHz": 2.21, "highest_NQR_line_MHz": 0.662}, "O2": {"Vzz_1e21_V_per_m2": -1.0, "asymmetry": 0.0, "isotope": "17O", "quadrupole_coupling_size_MHz": 0.62, "highest_NQR_line_MHz": 0.186}, "O3": {"Vzz_1e21_V_per_m2": -3.82, "asymmetry": 0.0, "isotope": "17O", "quadrupole_coupling_size_MHz": 2.37, "highest_NQR_line_MHz": 0.71}, "O4": {"Vzz_1e21_V_per_m2": -1.97, "asymmetry": 0.9, "isotope": "17O", "quadrupole_coupling_size_MHz": 1.22, "highest_NQR_line_MHz": 0.327}, "O5": {"Vzz_1e21_V_per_m2": 0.58, "asymmetry": 0.42, "isotope": "17O", "quadrupole_coupling_size_MHz": 0.361, "highest_NQR_line_MHz": 0.105}, "O6": {"Vzz_1e21_V_per_m2": -0.23, "asymmetry": 0.99, "isotope": "17O", "quadrupole_coupling_size_MHz": 0.141, "highest_NQR_line_MHz": 0.037}}}, "ground_state": {"method": "r²SCAN", "program": "dft", "energy_above_hull_meV_per_atom": 56, "magnetic_order": "none"}, "notes_on_the_results": {"notes": ["By Löwdin's projections, Bi1's p orbital along the axis of Vzz holds 0.60 electrons, and the two across it 0.51 each on average; Bi2's p orbital along the axis of Vzz holds 0.48 electrons, and the two across it 0.51 each on average; Bi3's p orbital along the axis of Vzz holds 0.59 electrons, and the two across it 0.50 each on average. These counts move charge from anions to cations, so they compare only between sites with like neighbours, and to about 0.03 electron. In our tests an imbalance of under 0.2 electron followed the gradient poorly.", "Where the asymmetry is near 1, Vzz's sign and axis say little.", "The remaining notes are on the crystal's structure and ground state.", "The crystal lies 56 meV per atom above another structure of this formula, one from the Materials Project in space group P2_1.", "Without spin–orbit coupling, a wide gap in r²SCAN of an oxide of Bi is typically within about 10% of the measured edge of absorption."]}, "run_times": {"this_property": ["r²SCAN single point with electric field gradients (14 atoms, 200 k-points, 800 eV cutoff): 37 s on 4 vCPUs (AMD EPYC).", "r²SCAN single point (14 atoms, 200 k-points): 16 s on 4 vCPUs (AMD EPYC).", "Together these used 3.5 vCPU-minutes."]}}